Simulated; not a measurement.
{"formula": "Tl2ScSbTe4", "space_group": "P2/m", "property": "relaxed structure and formation energy", "method": {"name": "r²SCAN+rVV10", "program": "our DFT code"}, "notes": ["A learned potential took the relaxation's first steps, and DFT finished it. No distortion of lower symmetry was looked for, except any that an order of spins or orbitals brings, so the crystal may be unstable against one.", "The hull is built from a list of measured and predicted phases of these elements, in the same method. Most of those were relaxed by a learned potential and then loosely by DFT, which in a few left the potential's cell as it was.", "In our tests the cohesive energies of 22 transition metals missed by 0.4 eV per atom on average, and a compound carries its elements' errors in proportion.", "Without spin–orbit coupling, which lowers free atoms of Tl, Pb, Bi and Po, the cohesive energy is too high.", "A label such as Tl1 counts that element's sites, in the structure's order.", "Our list of phases has no other structure of this formula, so none was compared.", "Without spin–orbit coupling, a narrow gap in r²SCAN+rVV10 of a compound of Sb, Te, Hg or Tl can be too wide as well as too narrow.", "With spin–orbit coupling a gap in r²SCAN+rVV10 is usually too narrow, so it needn't be nearer the real one than the gap without."], "caution": "Some of these results are doubtful; see the notes after them.", "values": {"formation_energy_eV_per_atom": -0.66, "energy_above_hull_meV_per_atom": 2, "cohesive_energy_eV_per_atom": 3.38, "band_gap_eV": 0.26, "gap_is_direct": false, "least_direct_gap_eV": 0.83, "density_g_per_cm3": 6.96, "volume_Å3_per_atom": 32.36, "magnetic_order": "none", "formation_energy_with_spin_orbit_eV_per_atom": -0.623, "band_gap_with_spin_orbit_eV": 0.0, "states_at_fermi_level_with_spin_orbit_per_eV_per_atom": 0.008, "dimensions_of_bonding": 3, "is_polar": false, "nearest_neighbours_Å": {"Sc–Te": 2.95, "Sb–Te": 3.05, "Tl–Te": 3.36}, "neighbours": {"Tl1": "6 Te (4 at 3.36 and 2 at 3.37 Å) [TlTe₆ octahedron, angles 78 to 102°]", "Tl2": "6 Te (4 at 3.44 and 2 at 3.45 Å) [TlTe₆ octahedron, angles 78 to 102°]", "Sc": "6 Te (2 at 2.95 and 4 at 2.97 Å) [ScTe₆ octahedron, angles 86 to 94°]", "Sb": "6 Te (2 at 3.05 and 4 at 3.06 Å) [SbTe₆ octahedron, angles 86 to 94°]", "Te1": "2 Sc at 2.97 Å, 1 Sb at 3.05 Å and 3 Tl (1 at 3.37 and 2 at 3.44 Å)", "Te2": "1 Sc at 2.95 Å, 2 Sb at 3.06 Å and 3 Tl (2 at 3.36 and 1 at 3.45 Å)"}, "lowest_mixture_of_other_formulas": [{"formula": "Tl3ScSb2Te6", "space_group": "C2/m", "share_of_atoms": 0.75, "formation_energy_eV_per_atom": -0.524, "structure_is_from": "Alexandria"}, {"formula": "TlScTe2", "space_group": "R-3m", "share_of_atoms": 0.25, "formation_energy_eV_per_atom": -1.079, "structure_is_from": "the Materials Project"}], "energy_above_that_mixture_meV_per_atom": 2}, "structure": {"cell": {"a": 7.55, "b": 4.325, "c": 8.307, "beta": 107.36}, "sites": [["Tl", "1a", 0, 0, 0], ["Tl", "1e", 0.5, 0.5, 0], ["Sc", "1f", 0, 0.5, 0.5], ["Sb", "1g", 0.5, 0, 0.5], ["Te", "2m", 0.2272, 0, 0.7069], ["Te", "2n", 0.2516, 0.5, 0.2875]], "relaxed_in": "r²SCAN+rVV10", "before_relaxation": {"source": "a calculated one from the Alexandria database", "space_group": "P2/m", "cell": {"a": 7.629, "b": 4.379, "c": 8.409, "beta": 107.37}, "sites": [["Tl", "1a", 0, 0, 0], ["Tl", "1e", 0.5, 0.5, 0], ["Sc", "1f", 0, 0.5, 0.5], ["Sb", "1g", 0.5, 0, 0.5], ["Te", "2m", 0.2256, 0, 0.7042], ["Te", "2n", 0.2518, 0.5, 0.2904]]}}, "notes_on_the_results": {"notes": ["The values with spin–orbit coupling rest on a further run, with no atom moved. All the others leave it out. In our tests on six compounds, our DFT code and VASP differed by 0.01 eV per atom on average in the coupling's effect on the formation energy. The states at the Fermi level that it has with the coupling are averaged over about 0.1 eV, and the mesh of k-points doesn't resolve so few.", "With a gap as narrow as this crystal's, r²SCAN+rVV10 can put the wrong valley lowest, as it does in Ge.", "Through its 6 Te, Tl1 shares edges with 6 Tl, 4 Sc and 2 Sb, and corners with 6 Sb. Through its 6 Te, Tl2 shares edges with 6 Tl, 2 Sc and 4 Sb, and corners with 6 Sc. Through its 6 Te, Sc shares edges with 6 Tl, 2 Sc and 4 Sb, and corners with 6 Tl. Through its 6 Te, Sb shares edges with 6 Tl, 4 Sc and 2 Sb, and corners with 6 Tl.", "The formation energy is relative to hcp Tl, hcp Sc (ferromagnetic in r²SCAN+rVV10, unlike the real metal; the moments lower that metal by about 40 meV per Sc atom), rhombohedral Sb and trigonal Te.", "The relaxed crystal is itself among the listed phases, one from Alexandria.", "No moments survive from a start with parallel spins.", "The band gap is indirect, from the zone-boundary point k = (0, 0, 0.5) to the zone-boundary point k = (0.5, 0.5, −0.5). The least direct gap lies at the zone-boundary point k = (0, 0, 0.5). Here k is in the reciprocal axes of the conventional cell.", "With spin–orbit coupling it has no gap, as the valence and conduction bands overlap by at least 0.18 eV."], "on_the_method": {"known_error": "On compounds with a large volume per atom in our tests, it missed measured formation enthalpies by 0.06 eV per atom and volumes by 1.7% on average. Its competing phases and elements may have used any of our builds. Put on one zero, their energies agreed within 0.13 meV per atom in nine of ten, but about one magnetic run in fifty ended in another state."}}, "run_times": {"relaxation_and_ground_state": ["The learned potential PET-MAD, first guess at the structure, which DFT may not use (8 atoms): 10 s on 4 vCPUs (AMD EPYC).", "Our DFT code, r²SCAN+rVV10 single point, 2 runs (8 atoms): 8 s (50 k-points) and 21 s (36 k-points, spin-polarised) on 4 vCPUs (Intel Xeon).", "Our DFT code, r²SCAN+rVV10 single point (8 atoms, 192 k-points): 13 s on 16 vCPUs (Intel Xeon).", "Our DFT code, r²SCAN+rVV10 relaxation, 2 runs (8 atoms): 9 s (72 k-points, 6 steps) and 10 s (144 k-points, 5 steps) on 16 vCPUs (AMD EPYC).", "Our DFT code, r²SCAN+rVV10 single point with band energies, 2 runs (8 atoms, 96 k-points): 6 s (bands at 169 k-points) and 6 s (bands at 60 k-points) on 16 vCPUs (AMD EPYC).", "Our DFT code, r²SCAN+rVV10 single point with band energies (8 atoms, 96 k-points, bands at 10 k-points): 12 s on 4 vCPUs (Intel Xeon).", "Our DFT code, r²SCAN+rVV10+SOC single point with band energies (8 atoms, 50 k-points, bands at 11 k-points): 8 s on 16 vCPUs (AMD EPYC).", "Our DFT code, r²SCAN+rVV10+SOC single point with density of states (8 atoms, 72 k-points, 576-point k-mesh for the density of states): 2.7 min on 16 vCPUs (Intel Xeon).", "Together these used 60 vCPU-minutes."]}}